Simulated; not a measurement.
{"formula": "Rb4KNaBi2", "space_group": "P-6m2", "property": "spin–orbit splittings at the band edges", "method": {"name": "r²SCAN with spin–orbit coupling", "program": "dft", "known_error": "In our tests on 11 semiconductors with no atom heavier than tellurium, r²SCAN's split-off energies were typically 5% under the measured ones (in Carrier and Wei, arXiv:cond-mat/0403409), while its gaps are usually too narrow, and its spin splittings have had only one test against measurement (Sakano et al., arXiv:1205.3005)."}, "notes": ["The bands, and so the gap, were made self-consistent with spin–orbit coupling, with no atom moved.", "The remaining notes are on the crystal's structure and ground state.", "Without spin–orbit coupling, the gap in r²SCAN+rVV10 of a compound of Pb, Bi or Po can be far wider than the real one, as it is in PbTe and Bi₂Te₃.", "With spin–orbit coupling a gap in r²SCAN+rVV10 is usually too narrow, so it needn't be nearer the real one than the gap without."], "structure": {"cell": {"a": 6.027, "c": 11.523}, "sites": [["Rb", "2g", 0, 0, 0.3357], ["Rb", "2h", "1/3", "2/3", 0.1659], ["K", "1e", "2/3", "1/3", 0], ["Na", "1f", "2/3", "1/3", 0.5], ["Bi", "1a", 0, 0, 0], ["Bi", "1d", "1/3", "2/3", 0.5]], "relaxed_in": "r²SCAN+rVV10", "starting_structure": "a calculated one from the Open Quantum Materials Database"}, "values": {"r²SCAN_gap_without_the_coupling_eV": 0.22, "r²SCAN_gap_with_the_coupling_eV": 0.0}, "ground_state": {"method": "r²SCAN+rVV10", "program": "dft", "energy_above_hull_meV_per_atom": 12, "magnetic_order": "none"}, "notes_on_the_results": {"notes": ["With the coupling any gap is under 0.05 eV in this functional, so there are no band edges to tell of.", "The remaining notes are on the crystal's structure and ground state.", "Spin–orbit coupling takes the ground state's density of states at the Fermi level from 0.00 to 0.11 per eV per atom."]}, "run_times": {"this_property": ["r²SCAN single point, 2 runs (8 atoms): 6 s (32 k-points) and 25 s (144 k-points) on 4 vCPUs.", "r²SCAN single point with band energies, 2 runs (8 atoms, 75 k-points): 12 s (bands at 19 k-points) and 20 s (bands at 56 k-points) on 4 vCPUs (AMD EPYC).", "r²SCAN+SOC single point with band energies (8 atoms, 75 k-points, with a search for the band edges over many further k-points): 18 s on 16 vCPUs (AMD EPYC).", "Together these used 9.0 vCPU-minutes."]}}